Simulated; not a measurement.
{"formula": "BaNiScTe3", "space_group": "C2/m", "property": "band gap", "method": {"name": "HSE06, without phonons or spin–orbit coupling", "program": "dft", "known_error": "In our tests on 44 magnetic insulators of 3d metals, HSE06 missed the measured gap, mostly an edge of absorption, by 0.7 eV on average, and was usually too wide."}, "notes": ["Whether the gap is direct is judged in the zone of the magnetic cell, which is twice as large as the crystal's primitive cell and folds its bands.", "Spin–orbit coupling, which is left out, may narrow or close this gap.", "In our tests on 257 tellurides, it took 0.2 eV off the gap in the median, and up to 0.6.", "HSE06 can open a false gap in a magnetic chalcogenide, pnictide or intermetallic compound of V, Cr, Fe, Co or Ni that is really a metal, or make a real gap far too wide: in one of our tests three times the measured one.", "HSE06 with spin–orbit coupling isn't set up here for magnets.", "The remaining notes are on the crystal's structure and ground state.", "r²SCAN+rVV10 can give a metal moments that are too large, or that the real one lacks, and can choose the wrong order."], "structure": {"cell": {"a": 14.667, "b": 4.284, "c": 10.89, "beta": 91.37}, "sites": [["Ba", "4i", 0.2507, 0, 0.2533], ["Ni", "4i", 0.4686, 0, 0.7631], ["Sc", "2a", 0, 0, 0], ["Sc", "2c", 0, 0, 0.5], ["Te", "4i", 0.0652, 0, 0.7508], ["Te", "4i", 0.3657, 0, 0.9477], ["Te", "4i", 0.3704, 0, 0.5593]], "relaxed_in": "r²SCAN+rVV10", "starting_structure": "a calculated one from the Alexandria database"}, "values": {"band_gap_eV": 0.37, "gap_type": "indirect", "least_direct_gap_eV": 0.7, "band_gap_with_spin_orbit_eV": null, "sizes_of_the_largest_moments_within_atomic_spheres_μB": {"Ni": 0.93}}, "ground_state": {"method": "r²SCAN+rVV10", "program": "dft", "energy_above_hull_meV_per_atom": 70, "band_gap_eV": 0.0, "band_gap_with_spin_orbit_eV": 0.0, "magnetic_order": "antiferromagnetic"}, "notes_on_the_results": {"notes": ["The remaining notes are on the crystal's structure and ground state.", "The crystal's relaxation began in space group Cmcm with 12 atoms in the primitive cell, and didn't keep that symmetry."]}, "run_times": {"this_property": ["HSE06 single point with band energies, 3 runs (24 atoms, 20 k-points, bands at 5 k-points, spin-polarised): 5.3 to 7.8 min each on 32 vCPUs (Intel Xeon), summing to 20 min.", "PBEsol+U single point, 2 runs (24 atoms, 12 k-points, spin-polarised): 46 to 78 s each on 4 vCPUs (Intel Xeon).", "PBEsol+U search for the lowest filling of the orbitals (24 atoms, 12 k-points, spin-polarised, light settings): 3.3 min on 16 vCPUs (Intel Xeon).", "Together these used 12 vCPU-hours."]}}